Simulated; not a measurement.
{"formula": "HoMoC2", "space_group": "Pnma", "property": "plasma frequency and Fermi velocity", "method": {"name": "r²SCAN", "program": "Our DFT code and BoltzTraP2 26.3.1", "known_error": "In our tests on 28 metals, its plasma frequencies missed the measured ones by 13% in the median and were mostly too high, most of all in the magnets Fe and FeSn, at 1.7 and 2.6 times the measured."}, "notes": ["BoltzTraP2 interpolated the bands from 1170 irreducible k-points. The sums over the Fermi surface are at 300 K, without spin–orbit coupling. The plasma frequency is Drude's, unscreened. All electrons are taken to have one mean free path λ, which isn't calculated. Correlations that make electrons heavier are left out.", "The remaining notes are on the crystal's structure and ground state.", "Ho is calculated as trivalent, with its 4f electrons held in the core, so their moment and levels are left out. Its PAW file is pslibrary's, regenerated with an added f projector that was set by agreement with VASP."], "values": {"plasma_frequency_eV": 3.31, "rms_fermi_velocity_1e5_m_per_s": 4.05, "resistivity_times_mean_free_path_1e-16_ohm_m2": 20.1, "lowest_plasma_frequency_eV": 2.77, "highest_plasma_frequency_eV": 3.89, "resistivity_times_mean_free_path_along_best_axis_1e-16_ohm_m2": 15.8, "resistivity_times_mean_free_path_along_worst_axis_1e-16_ohm_m2": 26.6}, "structure": {"cell": {"a": 5.679, "b": 3.366, "c": 10.731}, "sites": [["Ho", "4c", 0.0872, 0.25, 0.1377], ["Mo", "4c", 0.4001, 0.25, 0.8898], ["C", "4c", 0.1576, 0.25, 0.7528], ["C", "4c", 0.2243, 0.25, 0.4838]], "relaxed_in": "r²SCAN", "starting_structure": "a calculated one from the Materials Project"}, "ground_state": {"method": "r²SCAN", "program": "our DFT code", "energy_above_hull_meV_per_atom": 21, "magnetic_order_without_4f_moments": "none"}, "notes_on_the_results": {"notes": ["The plasma frequency is 3.89 eV along b, 3.17 along c and 2.77 along a, with a root mean square of 3.31. On their own k-mesh, these sums have 0.33 states per eV and atom at the Fermi level.", "The resistivity times λ is 15.8 × 10⁻¹⁶ Ω m² along b, 20.6 along c and 26.6 along a, with a harmonic mean of 20.1."]}, "run_times": {"this_property": ["Our DFT code, r²SCAN single point with band energies, 7 runs (16 atoms, 216 k-points): from 13 s (bands at 192 k-points) to 45 s (bands at 1,170 k-points) on 16 vCPUs (AMD EPYC), summing to 2.4 min.", "BoltzTraP2, band interpolation and Boltzmann transport, 4 runs (16 atoms, 6 bands): from 4 s (78 irreducible k-points) to 9 s (1,170 irreducible k-points) on 4 vCPUs (AMD EPYC), summing to 21 s.", "Together these used 40 vCPU-minutes."]}}